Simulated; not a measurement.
{"formula": "Cu2CdSiSe3S", "space_group": "Cm", "property": "point defect", "of": {"defect": "Si vacancy"}, "method": {"name": "HSE06 supercell at one k-point, with the atoms held where r²SCAN left them after a search in PBEsol, and corrected for its size", "program": "VASP 6.6.1, with our DFT code for the band gap and the permittivities, our DFT code for the step to the valence-band top, and pydefect 0.10.1 for the correction", "known_error": "This sort of defect wasn't checked systematically, but donors' levels deeper than 0.1 eV were 0.3 eV from measured ones on average, and anion vacancies' 0.5 eV. Any check of this hybrid's levels against measurement, here or in the notes, used r²SCAN's step from the supercell's highest filled level to the valence-band top. None was repeated with the hybrid's own step, which is used here. That step is calculated in our DFT code, and is taken to be the same in VASP."}, "notes": ["Charges from +2 to −4 were calculated, in a supercell of 48 atoms whose images lie 10.4 Å apart. There, at one mean-value k-point, away from Γ, VASP relaxed 50 defect structures with PBEsol, and then, with r²SCAN, the best at each charge that the defect held. A relaxation stops, often at its first step in the second functional, once it is predicted to gain under 4 meV more in the first or 8 meV in the second, and that gain is counted. One that runs out of steps may have up to 50 meV left. The size correction (after Kumagai and Oba) uses a static permittivity of 10.1 to 11.2 by axis.", "At a charge of −2 or above, the vacancy's holes can bond the anions around it in many ways. So further starting structures brought those anions together, or moved one towards the empty site. The most promising new structures, if any, were also relaxed in r²SCAN, and count where it finds them clearly lower. A still lower one isn't ruled out.", "The remaining notes are on the crystal's structure and ground state.", "r²SCAN puts Cu's and Ag's filled d levels too high, so such a compound's gap is typically 0.6 to 1.1 eV too narrow, and can close."], "caution": "Some of these results are doubtful; see the notes after them.", "values": {"host_band_gap_eV": 1.67, "stable_charges": null, "transition_levels": [{"charges": "+2/+1", "above_valence_band_eV": null, "below_conduction_band_eV": null}, {"charges": "+1/-1", "above_valence_band_eV": null, "below_conduction_band_eV": null}, {"charges": "-1/-2", "above_valence_band_eV": null, "below_conduction_band_eV": null}, {"charges": "-2/-3", "above_valence_band_eV": 1.26, "below_conduction_band_eV": 0.41}]}, "structure": {"cell": {"a": 7.996, "b": 8.022, "c": 6.658, "beta": 126.3}, "sites": [["Cu", "4b", 0, 0.2357, 0], ["Cd", "2a", 0.4883, 0, 0.4791], ["Si", "2a", 0.9994, 0, 0.4806], ["Se", "2a", 0.6423, 0, 0.2172], ["Se", "4b", 0.1274, 0.2235, 0.7484], ["S", "2a", 0.0897, 0, 0.2321]], "relaxed_in": "r²SCAN", "starting_structure": "a calculated one from the Open Quantum Materials Database"}, "ground_state": {"method": "r²SCAN", "program": "our DFT code", "energy_above_hull_meV_per_atom": 7, "magnetic_order": "none"}, "notes_on_the_results": {"notes": ["VASP then ran HSE06 on seven of the defect's structures and on the perfect cell, with the atoms held. Those are the states that were stable in r²SCAN or might become so, and the hybrid hasn't tested any other charge. The valence-band top is the perfect cell's highest level, moved by HSE06's own step from its k-point to the true top, and the gap of 1.7 eV is HSE06's by our DFT code. The step from the perfect cell's highest filled level to the valence-band top is 0.26 eV, by two HSE06 runs in our DFT code on r²SCAN's structures: the perfect supercell at its one k-point, and the crystal's own cell on a k-mesh. Having only one k-point shifts that level, usually downwards through the exact exchange, and counting the step from it cancels that error.", "At a charge of 0 its lowest structure was run only without spin, between two states that have spin. So a lower state there may have been missed, and the level that skips it isn't settled.", "A hybrid can put a charge's structures and spins in another order than r²SCAN does, and tends to favour bonds between anions. So any other one that r²SCAN had relaxed was to be repeated too, if by r²SCAN's differences of energy it would come within 0.2 eV of being stable in HSE06, or within 0.8 eV where it has more such bonds than r²SCAN's choice. That added two runs, at a charge of +1 and −2, but none of them changes the stable states.", "The level (−2/−3) lies 1.26 eV above the valence-band top and 0.41 eV below the conduction-band bottom.", "At a charge of −3, with one unpaired electron and 47% of the atoms' spin on two Se, its nearest S (at first 2.16 Å away) moves about 0.05 Å outwards, and its 3 nearest Se (at first 2.30 Å away) move about 0.1 Å inwards. At a charge of −2, with two unpaired electrons and 50% of the atoms' spin on two Se, one S and one Cu, its nearest S (at first 2.16 Å away) moves about 0.1 Å outwards, and its 3 nearest Se (at first 2.30 Å away) move about 0.05 Å inwards. At a charge of −1, with one unpaired electron and 55% of the atoms' spin on one Se, one S and one Cu, its nearest S (at first 2.16 Å away) moves about 0.1 Å outwards, and its 3 nearest Se (at first 2.30 Å away) move by up to 0.6 Å inwards, and two Se have formed a bond of 2.47 Å. At a charge of +1, with one unpaired electron and 71% of the atoms' spin on one S and three Se, one Se atom nearby moves 2.4 Å, into the empty site, and then has 2 Se at 2.48 to 2.52 Å and 1 S at 2.48 Å. At a charge of +2, one Se atom nearby moves 2.2 Å, into the empty site, and then has 1 S at 2.36 Å and 2 Se at 2.43 to 2.46 Å.", "Each charge's spin was chosen at a k-point that splits degenerate levels, and in PBEsol unless another came close there, so a higher one may be the true one. At a charge of +1 and +2 it has in effect become Se on Si's site beside a vacancy of Se. No barrier to that change was calculated, so a plain vacancy may persist, with other levels. Only the nearest neighbours are listed, so longer bonds may be left out.", "The closed shell at a charge of −4 didn't come out stable, but may be, since in r²SCAN the size correction and the valence-band top's move to HSE06's come to over two thirds of its level's height.", "The charge −2 is stable by only 0.07 eV, which is within this method's error, so it may not be stable at all.", "Separate calculations, on this crystal or similar ones, suggest that, at a charge of −1, −2, −3 or −4, the vacancy may have a lower structure than this search found, in which an atom of another element has left its own site for the empty one. So the values that this is estimated to change most aren't given, and others may be off by some tenths of an eV. The other values and notes are for the structures that were found, which may persist behind a barrier that wasn't calculated."]}, "run_times": {"this_property": ["Our DFT code, r²SCAN single point (8 atoms, 60 k-points): 9 s on 4 vCPUs (AMD EPYC).", "Our DFT code, HSE06 single point with band energies (8 atoms, 100 k-points, bands at 2 k-points): 2.0 min on 16 vCPUs (Intel Xeon).", "Our DFT code, r²SCAN single point with band energies (8 atoms, 5×5×5 k-mesh, bands at 4 k-points): 28 s on 4 vCPUs (Intel Xeon).", "Our DFT code, r²SCAN DFPT Γ-point phonons, permittivity and Born charges with their ground state (8 atoms, 128 k-points, 432-point k-mesh for the density and further k-points of its own for the field's response): 2.2 min on 16 vCPUs (AMD EPYC).", "pydefect, finite-size charge corrections, 57 runs: 1 to 4 s each on 4 vCPUs, summing to 2.0 min.", "Our DFT code, HSE06 single point of the perfect supercell for the step to the valence-band top (48 atoms, 1 k-point): 18 s on 16 vCPUs (Intel Xeon).", "Our DFT code, HSE06 single point with band edges for the step to the valence-band top (8 atoms, 125 k-points): 22 s on 16 vCPUs (Intel Xeon).", "Its runs, timed or not, include those on the perfect crystal, and the semilocal search for the defect's structures."]}}